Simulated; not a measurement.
{"formula": "Ga3AlAs4", "space_group": "P-43m", "property": "a dopant's or impurity's charge states, levels and formation energy", "of": {"defect": "interstitial Cl"}, "series": ["Guests between the atoms in Ga3AlAs4 (P-43m)", "Cl between the atoms in different crystals"], "results": {"r²SCAN": {"method": {"name": "r²SCAN supercell at one k-point, searched from several starting structures in PBEsol, corrected for its size, and set against HSE06's band edges, with the energies of the states that are stable or nearly so from a larger supercell of 96 atoms at four k-points", "program": "VASP 6.6.1 for the supercells and the alignment of the band edges, and our DFT code for the host's permittivities, gap in HSE06 and competing phases, with our own scripts for the search, the relaxations and the size correction", "known_error": "As it's run here, against 10 measured levels of interstitials (all in Si or Ge), this method was 0.08 eV off on average, or 7% of the gap (18% at worst), where guessing mid-gap is 27% off. Any that it didn't find in the gap (2) count as at its edge. That passed our mark. The tests of the method as it's run here weren't blind: the calculation, and our rules for which values count, were refined after results on those cases had been seen, though nothing was fitted to them. Formation energies were checked only for 8 interstitial 3d metals in Si, and were 0.43 eV (16%) from measured ones on average, and mostly too low.", "formation_energies": "They are VASP's, all lowered by 0.02 eV, which is our DFT code's difference from it on single points at a charge of +1, each with its own elements. That is because VASP's PAW files here are lighter."}, "values": {"host_band_gap_in_HSE06_eV": 1.67, "stable_charges": [1, -1], "transition_levels": [{"charges": "+1/-1", "above_valence_band_eV": 0.97, "below_conduction_band_eV": 0.7}], "formation_energy_with_fermi_level_at_valence_band_top_eV": {"+1": 2.88, "0": 4.08, "-1": 4.81}, "formation_energy_with_fermi_level_in_mid_gap_eV": 3.71, "growth_for_these_energies": {"favours_the_defect": "most", "chemical_potentials_from_elements_at_0_K_eV": {"Cl": -1.96}, "in_equilibrium_with": ["elemental As", "solid AlAs from the Materials Project", "solid AlCl₃ from the Materials Project"]}, "capture_of_a_carrier": {"check_of_the_relaxation_energy": {"method": "r²SCAN in VASP, on its own structures, corrected for each cell's size", "in_the_first_supercell_at_one_k_point_eV": 1.13, "in_96_atoms_with_four_k_points_eV": 1.04, "note": "If the defect's level is nearly degenerate, those four can hide a real Jahn–Teller distortion, and that cell's value may itself be too low."}, "charge_before": 0, "captures": "electron", "zero_phonon_line_eV": 0.94, "relaxation_energy_eV": 1.13, "mean_phonon_energy_meV": null, "huang_rhys_factor": null, "classical_barrier_to_nonradiative_capture_eV": null, "emission_peak_if_radiative_eV": null, "emission_width_at_300_K_eV": null}}, "bader_charges": {"method": "Bader's partition of r²SCAN's density in our DFT code, on VASP's structures and spins, in units of e. They are usually much smaller than formal charges.", "by_the_cell's_charge": {"+1": {"guest": -0.73, "nearest_neighbours": [{"element": "Al", "count": 1, "mean_charge": 2.14, "in_the_perfect_crystal": 2.1}, {"element": "As", "count": 1, "mean_charge": -0.22, "in_the_perfect_crystal": -1.1}]}, "−1": {"guest": -0.88, "nearest_neighbours": [{"element": "Ga", "count": 3, "mean_charge": 0.83, "in_the_perfect_crystal": 0.77}, {"element": "Al", "count": 1, "mean_charge": 2.13, "in_the_perfect_crystal": 2.1}]}}}, "second_code": {"method": "Our DFT code repeated the stable states in r²SCAN as single points on VASP's structures and spins, with its own PAW files and its own energies of the elements. It then searched each for a lower electronic state, with the spin free and the atoms held. The structures, the band edges, any change in a larger supercell and any hydrogen-like estimate are taken from the first calculation, so those aren't checked.", "levels_above_valence_band": {"(+1/−1)": {"VASP_eV": 0.97, "dft_eV": 0.98, "difference_as_percent_of_the_gap": 0.4}}, "formation_energy_from_the_elements_in_mid_gap": {"VASP_eV": 1.77, "dft_eV": 1.75, "difference_as_percent": -1.1}, "search_by_charge": {"+1": "It found no state more than 0.05 eV lower.", "−1": "It found no state more than 0.05 eV lower."}}, "g0w0": {"method": "Our DFT code ran G₀W₀ from r²SCAN, without spin–orbit coupling, on the host's own cell, with a k-mesh of 3×3×3, and on the defect's closed shells, with the supercell's 48 sites and one k-point. A closed shell's quasiparticle gives the level with the atoms held, and our own code corrects that for the cell's size, taking its charge as a point. VASP's energy of the relaxation that follows is added where an electron leaves, and subtracted where one arrives. A level that takes several electrons at once is the mean of its steps. These levels weren't converged in the cell's size or checked against measurements, and a d or f level can depend strongly on the functional from which G₀W₀ starts.", "host's_gap_eV": 1.77, "levels": {"(+1/−1)": {"r²SCAN's_level_as_percent_of_HSE06's_gap": 58, "G₀W₀'s_level_above_its_valence_band_eV": 1.05, "as_percent_of_its_gap": 59, "steps": [{"from_charge": 1, "to_charge": 0, "G₀W₀'s_level_with_the_atoms_held_eV": 1.87, "r²SCAN's_relaxation_energy_eV": 0.45, "change_in_a_larger_supercell_eV": -0.03}, {"from_charge": -1, "to_charge": 0, "G₀W₀'s_level_with_the_atoms_held_eV": -0.08, "r²SCAN's_relaxation_energy_eV": 0.73, "change_in_a_larger_supercell_eV": 0.04}]}}}}, "HSE06": {"method": {"name": "HSE06 supercell at one k-point, with the atoms relaxed from where r²SCAN left them after a search in PBEsol, and corrected for its size, with r²SCAN's changes of energy in a larger supercell of 96 atoms at four k-points", "program": "Our DFT code, after the semilocal runs in VASP 6.6.1, with our own scripts for the search, the relaxations and the size correction", "known_error": "As it's run here, against 9 measured levels of interstitials (all in Si or Ge), this method was 0.13 eV off on average, or 12% of the gap (28% at worst), where guessing mid-gap is 26% off. Any that it didn't find in the gap (2) count as at its edge. That missed our pass mark, since it lacked over a fifth of the levels. It gave no value for 1 more. The tests of the method as it's run here weren't blind: the calculation, and our rules for which values count, were refined after results on those cases had been seen, though nothing was fitted to them."}, "values": {"host_band_gap_eV": 1.67, "stable_charges": [1, -1], "transition_levels": [{"charges": "+1/-1", "above_valence_band_eV": 1.0, "below_conduction_band_eV": 0.67}]}}, "DD-RSH-CAM": {"method": {"name": "DD-RSH-CAM supercell at one k-point, with the atoms relaxed from where r²SCAN left them after a search in PBEsol, and corrected for its size, with r²SCAN's changes of energy in a larger supercell of 96 atoms at four k-points", "program": "Our DFT code, after the semilocal runs in VASP 6.6.1, with our own scripts for the search, the relaxations and the size correction", "known_error": "As it's run here, against 9 measured levels of interstitials (all in Si or Ge), this method was 0.23 eV off on average, or 20% of the gap (54% at worst), and mostly too high, where guessing mid-gap is 26% off. Any that it didn't find in the gap (2) count as at its edge. That missed our pass mark, since it lacked over a fifth of the levels. It gave no value for 1 more. The tests of the method as it's run here weren't blind: the calculation, and our rules for which values count, were refined after results on those cases had been seen, though nothing was fitted to them."}, "values": {"host_band_gap_eV": 1.89, "stable_charges": [1, -1], "transition_levels": [{"charges": "+1/-1", "above_valence_band_eV": 1.01, "below_conduction_band_eV": 0.88}]}}}, "agreement": "The functionals r²SCAN, HSE06 and DD-RSH-CAM agree that this defect can turn positive (a donor level) or negative (an acceptor level), and that it is stable at a charge of +1 and −1. A level counts here however deep it is, and needn't dope the crystal. The one level that can be compared is (+1/−1): r²SCAN, HSE06 and DD-RSH-CAM put it 58%, 60% and 53% of the way up their gaps, and differ by 7% of the gap. These results aren't independent: the hybrids start from r²SCAN's structures and spins, or from each other's, and try no other charge, and r²SCAN takes HSE06's band edges.", "formation_energy_from_the_elements_in_mid_gap": {"about": "The guest comes from its element at 0 K, and any atom that it replaces returns to its own, so no compound limits their chemical potentials. The Fermi level is in the middle of HSE06's gap, and each method has its own lowest charge there. The elements have r²SCAN's structures and magnetic orders in each method, but for weak moments and moves worth under 0.05 eV, and any change that r²SCAN found in a larger supercell is added in each. Unless it's noted otherwise, the r²SCAN and rev-vdW-DF2 values are VASP's, shifted by our DFT code's difference from it on single points in r²SCAN. The HSE06 value comes from the same code and supercells as its levels, with no dispersion forces. The rev-vdW-DF2 value comes from single points in VASP on r²SCAN's structures and spins, at each charge within 0.5 eV of the lowest in r²SCAN. HSE06's and rev-vdW-DF2's formation energies haven't been checked against measurements.", "r²SCAN": {"program": "VASP, shifted towards our DFT code", "charge": 1, "energy_eV": 1.75}, "HSE06": {"program": "our DFT code", "charge": 1, "energy_eV": 1.87, "by_charge_with_fermi_level_at_valence_band_top_eV": {"+1": 1.03, "−1": 3.03}}, "rev-vdW-DF2": {"program": "VASP, shifted towards our DFT code", "charge": 1, "energy_eV": 1.51}, "agreement": {"on_the_sign": "they agree", "spread_eV": 0.36, "spread_as_percent_of_the_mean_size": 21}}, "explaining_quantities": {"about": "These are for the first supercell, and the charges that came out stable, except those whose energy is only an estimate. Each functional relaxes from the last one's structure, and stops once it's predicted to gain under 8 meV more (16 in r²SCAN, after its first step), so distances may be a few hundredths of an Å off its own minimum, or still the last one's. One k-point can split bonds that should be equal, by as much as 6% for a soft centre in a narrow gap, and so a splitting of that size doesn't show a real distortion. A guest's move off its site may be false too. Orbitals are Kohn–Sham ones at the supercell's one k-point, which misses the band edges, and count from that functional's own valence-band top with no correction for the cell's charge, so they aren't transition levels. The nearest atoms needn't all be bonded.", "host_band_edges_on_r²SCAN's_structure_with_the_mean_potentials_aligned": {"r²SCAN": {"valence_band_top_eV": 0.0, "conduction_band_bottom_eV": 1.28}, "HSE06": {"valence_band_top_eV": -0.18, "conduction_band_bottom_eV": 1.49}}, "host_static_permittivity_in_r²SCAN_principal_values": [12.6, 12.6, 12.6], "r²SCAN": {"moments_and_shares": "within VASP's atomic spheres", "by_charge": {"+1": {"nearest_atoms_Å": {"Al": [2.2], "As": [2.28, 2.87], "Ga": [3.07]}, "largest_move_of_a_host_atom_Å": 0.9, "the_cell's_moment_μB": 0, "highest_filled_orbital": {"eV": -0.68, "percent_on_the_guest": 0}, "lowest_empty_orbital": {"eV": 1.58, "percent_on_the_guest": 15}}, "-1": {"nearest_atoms_Å": {"Al": [2.27], "Ga": [2.54, 2.54, 2.56]}, "largest_move_of_a_host_atom_Å": 0.18, "the_cell's_moment_μB": 0, "highest_filled_orbital": {"eV": -0.28, "percent_on_the_guest": 20}, "lowest_empty_orbital": {"eV": 1.9, "percent_on_the_guest": 0}}}}, "HSE06": {"moments_and_shares": "Hirshfeld's and Voronoi's, in our DFT code", "by_charge": {"+1": {"nearest_atoms_Å": {"Al": [2.2], "As": [2.26, 2.87], "Ga": [3.08]}, "largest_move_of_a_host_atom_Å": 0.9, "the_cell's_moment_μB": 0, "highest_filled_orbital": {"eV": -0.73, "percent_on_the_guest": 1}, "lowest_empty_orbital": {"eV": 2.03, "percent_on_the_guest": 8}}, "-1": {"nearest_atoms_Å": {"Al": [2.27], "Ga": [2.54, 2.55, 2.56]}, "largest_move_of_a_host_atom_Å": 0.17, "the_cell's_moment_μB": 0, "highest_filled_orbital": {"eV": -0.33, "percent_on_the_guest": 13}, "lowest_empty_orbital": {"eV": 2.25, "percent_on_the_guest": 2}}}}, "DD-RSH-CAM": {"moments_and_shares": "Hirshfeld's and Voronoi's, in our DFT code", "by_charge": {"+1": {"nearest_atoms_Å": {"Al": [2.2], "As": [2.25, 2.87], "Ga": [3.08]}, "largest_move_of_a_host_atom_Å": 0.9, "the_cell's_moment_μB": 0, "highest_filled_orbital": {"eV": -0.71, "percent_on_the_guest": 1}, "lowest_empty_orbital": {"eV": 2.09, "percent_on_the_guest": 8}}, "-1": {"nearest_atoms_Å": {"Al": [2.27], "Ga": [2.53, 2.54, 2.56]}, "largest_move_of_a_host_atom_Å": 0.17, "the_cell's_moment_μB": 0, "highest_filled_orbital": {"eV": -0.33, "percent_on_the_guest": 12}, "lowest_empty_orbital": {"eV": 2.29, "percent_on_the_guest": 2}}}}}, "structure": {"host": {"relaxed_in": "r²SCAN", "relaxed_by": "our DFT code", "cell": {"a": 5.671}, "sites": [["Ga", "3c", 0, 0.5, 0.5], ["Al", "1a", 0, 0, 0], ["As", "4e", 0.2498, 0.2498, 0.2498]], "starting_structure": "an ordered model of a disordered alloy, made by putting other elements into a structure from the Materials Project or the Crystallography Open Database and relaxing it with the learned potential PET-OMat"}, "defect_in_r²SCAN": {"supercell_vectors_Å": [[-5.671, -5.671, 5.671], [-5.671, 5.671, 5.671], [-5.671, 0.0, -11.342]], "the_16_nearest_atoms_from_the_guest_by_charge_Å": {"+1": [["Al", -1.89, -0.78, -0.81], ["As", 0.34, 1.62, 1.57], ["As", -0.15, -2.01, -2.04], ["Ga", 1.51, -0.32, 2.65], ["Ga", 1.52, 2.7, -0.37], ["As", 2.71, -1.75, 1.02], ["As", 2.74, 1.08, -1.78], ["Ga", 1.26, -3.2, -0.4], ["Ga", 1.31, -0.37, -3.2], ["As", -3.01, -1.86, 1.04], ["As", -2.98, 1.07, -1.88], ["Ga", -1.66, 2.57, 2.54], ["Al", 4.17, -0.34, -0.37], ["As", -0.09, -1.75, 3.83], ["As", -0.09, 3.89, -1.79], ["Ga", -1.51, -3.2, 2.44]], "-1": [["Al", 1.31, -1.32, -1.3], ["Ga", -1.51, 1.5, -1.39], ["Ga", 1.39, 1.5, 1.51], ["Ga", -1.52, -1.4, 1.51], ["As", -0.08, 0.06, -2.93], ["As", 2.94, 0.06, 0.1], ["As", -0.08, -2.95, 0.08], ["As", -0.08, 0.07, 3.01], ["As", -0.09, 3.01, 0.09], ["As", -3.02, 0.07, 0.07], ["Ga", 1.34, 1.5, -4.24], ["Ga", 4.25, 1.5, -1.33], ["Ga", -1.5, -4.26, -1.36], ["Ga", -1.5, -1.36, -4.26], ["Ga", 1.36, -4.26, 1.5], ["Ga", 4.26, -1.35, 1.53]]}}}, "notes": {"on all the methods": ["Charges from +1 to −1 were calculated, in a supercell of 48 atoms whose images lie 9.8 Å apart. There, at one mean-value k-point, away from Γ, VASP relaxed 97 defect structures with PBEsol, and then, with r²SCAN, the best at each charge that the defect held. A relaxation stops, often at its first step in the second functional, once it is predicted to gain under 4 meV more in the first or 8 meV in the second (16 after its first step), and that gain is counted. One that runs out of steps may have up to 50 meV left. The size correction (after Kumagai and Oba) uses a static permittivity of 12.6. Of the structures in PBEsol, 72 began from random places, at charges of +1, 0 and −1. An earlier best structure at each such charge was also relaxed further in PBEsol, towards a tolerance of 0.2 meV. Where PBEsol left other forms near the best there, the lowest few were relaxed in r²SCAN too. Last, four in PBEsol began from the best structure of a nearby charge. That stage found no clearly lower state that is counted. Since the first supercell's size can decide between close structures, one more of them, at a charge of +1, was relaxed in r²SCAN in a larger one too. No clearly lower state came of that.", "Only its likeliest places and some random ones were calculated, so a lower one may have been missed.", "A guest that takes a host atom's site, and leaves that atom between the others, can count as this defect too, but the search often misses such forms. The values aren't compared with those of the two as separate defects, which may cost less.", "Only the nearest neighbours are listed, so longer bonds may be left out.", "Every value leaves out spin–orbit coupling, which in r²SCAN narrows the host's gap by 0.10 eV (8%).", "The host was relaxed with its symmetry kept. On a coarser k-mesh that both codes took, VASP's gap with the supercell's PAW files differs from our DFT code's in HSE06 by −0.017 eV (−1.0%), and in DD-RSH-CAM by −0.084 eV (−4.5%). The conduction-band bottom is set by our DFT code's gap, so depths below it from VASP's cells would change by as much against VASP's own.", "DD-RSH-CAM's share of exact exchange comes from the electronic permittivity in r²SCAN, and wasn't made self-consistent. Fitted to the screening in the random-phase approximation on r²SCAN's bands, its inverse range is 1.20 Å⁻¹.", "The search can still miss a lower structure. In 91 settled defects of a random sample, twelve further random starting structures at each charge that they held lowered the least energy at some Fermi level by over 0.1 eV in 11, in r²SCAN's first supercell. The median of those falls was 0.4 eV (17% of the gap), and the largest 1.9 eV. Counting unstable charges too, 27 of 424 states fell by over 0.1 eV. This record's search had one more round than was tested there, and how often that still misses a structure wasn't measured.", "To scale any error here, 0.1 eV is 6% of this crystal's gap in HSE06. The tests and other runs of ours that the methods' notes cite mostly used earlier builds of the programs."], "on r²SCAN": ["Aligned by the mean electrostatic potential, HSE06's valence-band top lies 0.18 eV below r²SCAN's, and its conduction-band bottom 0.21 eV above r²SCAN's, whose gap is 1.28 eV with the supercell's settings. Unless it is said below, a deep level stays put while those edges move, so its depth changes by that edge's shift.", "With r²SCAN, VASP also relaxed the states that are stable or nearly so in a larger supercell, of 96 atoms whose images lie 13.9 Å apart, and corrected them likewise. That changed their energies by −0.02 eV at +1, −0.05 eV at 0 and −0.01 eV at −1. In that cell they and the perfect crystal were last relaxed with four k-points in place of one, which by itself changed their energies by up to 0.09 eV. The results include those changes, while the structures and the relaxation that follows a capture are the first cell's. Any other charge takes the change of the nearest one that was repeated. Counting from the valence-band top, the first cell alone gave (+1/−1) at 0.96 eV.", "The level (+1/−1) takes more than one electron at once (negative U), and there the charge 0 lies 0.24 eV higher.", "At a charge of −1, it has 1 Al at 2.27 Å and 3 Ga at 2.55 Å. At a charge of +1, it has 1 Al at 2.20 Å and 1 As at 2.28 Å, and one As atom has moved 0.9 Å away from it.", "These energies put the crystal 3 meV per atom above its competing phases of other formulas, which is within the functional's error, so it is taken as level with them, which narrows the chemical potentials' range or fixes them. From its element at 0 K, whatever else that would form, it costs 1.96 eV less.", "At a charge of 0 the defect can capture an electron from the conduction-band bottom, which frees 0.94 eV. The atoms then rearrange, by 16.8 amu^½ Å in mass-weighted distance, and give 1.13 eV to phonons, which is more than that, so it gives off no light. An atom moves by 1.5 Å or more, even to the nearest copy of the final structure. Any error in HSE06's gap passes into these energies. So this capture's relaxation probably includes a step from one well to another, which one pair of parabolas doesn't describe, and no phonon energy, Huang–Rhys factor, barrier or width is given. This capture is at the level (0/−1), 0.73 eV above the valence-band top and 0.94 eV below the conduction-band bottom. That isn't among the levels above, since the state at a charge of 0 misses being stable by 0.24 eV where it comes nearest. In that state, with one unpaired electron and 47% of the atoms' spin on one As, it has 1 Al at 2.13 Å and 1 As at 2.58 Å, and one As atom has moved 1.2 Å away from it. In our tests of an earlier version of this method in GaN, emission peaks were 0.15 to 0.9 eV too low, or 4 to 26% of its gap.", "Cl₂ is taken as no richer than at 1000 K and 1 bar, and all else is at 0 K.", "The chemical potentials rest on energies at 0 K in r²SCAN, by our DFT code, of the elements, the host and any competing phases, each relaxed within its symmetry and searched for lower magnetic states in small cells. Those phases were picked from lists of known and predicted crystals by earlier calculations and learned potentials' estimates, so one may have been missed. Unmeasured cells that seem to be only the host with a little of the guest weren't counted."], "on HSE06": ["Our DFT code then relaxed the perfect cell and four of the defect's structures in HSE06, on the same lattice. The perfect cell's atoms hardly moved. The valence-band top and the gap of 1.67 eV are HSE06's by our DFT code for the crystal's own cell, whose atoms were relaxed likewise, but on a k-mesh and with its symmetry kept. That hardly changed the gap.", "At each structure's end our DFT code searched for a lower electronic state, with the net spin free. The atoms were held in that search, so it can miss a state that is lower only once they have moved. For the states that count it found none more than 0.03 eV lower.", "With r²SCAN, VASP also relaxed the states that are stable or nearly so in a larger supercell, of 96 atoms whose images lie 13.9 Å apart, and corrected them likewise. That changed their energies by −0.02 eV at +1, −0.05 eV at 0 and −0.01 eV at −1. In that cell they and the perfect crystal were last relaxed with four k-points in place of one, which by itself changed their energies by up to 0.09 eV. HSE06 wasn't run in that cell, and its energies at those charges are given the same changes. Any other charge takes the change of the nearest one that was repeated.", "As the Fermi level rises through the gap, the defect's charge goes from +1 to −1. (+1/−1) lies 1.00 eV above the valence-band top and 0.67 eV below the conduction-band bottom. It takes more than one electron at once (negative U), and there the charge 0 lies 0.27 eV higher.", "Counting from the valence-band top, the study from r²SCAN's energies, in the same gap, has (+1/−1) at 0.97 eV.", "At a charge of −1, it has 1 Al at 2.27 Å and 3 Ga at 2.55 Å. At a charge of +1, it has 1 Al at 2.20 Å and 1 As at 2.26 Å, and one As atom has moved 0.9 Å away from it.", "The defect's own relaxation in HSE06 gained 0.01 eV at +1, 0.01 eV at 0 and 0.00 eV at −1.", "The following capture's numbers are only for information, and aren't settled, since one of its two states isn't counted as stable. At a charge of 0 the defect can capture an electron from the conduction-band bottom, which frees 0.94 eV. The atoms then rearrange, by 17.0 amu^½ Å in mass-weighted distance, and give 1.15 eV to phonons, which is more than that, so it gives off no light. An atom moves by 1.5 Å or more, even to the nearest copy of the final structure. Any error in HSE06's gap passes into these energies. So this capture's relaxation probably includes a step from one well to another, which one pair of parabolas doesn't describe, and no phonon energy, Huang–Rhys factor, barrier or width is given. This capture is at the level (0/−1), 0.73 eV above the valence-band top and 0.94 eV below the conduction-band bottom. That isn't among the levels above, since the state at a charge of 0 misses being stable by 0.27 eV where it comes nearest. In that state, with one unpaired electron and 45% of the atoms' spin on one As, it has 1 Al at 2.13 Å and 1 As at 2.57 Å, and one As atom has moved 1.3 Å away from it."], "on DD-RSH-CAM": ["Our DFT code then relaxed the perfect cell and four of the defect's structures in DD-RSH-CAM, on the same lattice. The perfect cell's atoms moved by up to 0.01 Å, which gained 0.01 eV, and the defect's structures were given the same moves beforehand. The valence-band top and the gap of 1.89 eV are DD-RSH-CAM's by our DFT code for the crystal's own cell, whose atoms were relaxed likewise, but on a k-mesh and with its symmetry kept. That widened the gap by 0.01 eV. DD-RSH-CAM's share of exact exchange falls from 100% at short range to 9% at long range, which is the inverse of the crystal's electronic permittivity, and is half way between at 0.4 Å.", "At each structure's end our DFT code searched for a lower electronic state, with the net spin free. The atoms were held in that search, so it can miss a state that is lower only once they have moved. For the states that count it found none more than 0.03 eV lower.", "With r²SCAN, VASP also relaxed the states that are stable or nearly so in a larger supercell, of 96 atoms whose images lie 13.9 Å apart, and corrected them likewise. That changed their energies by −0.02 eV at +1, −0.05 eV at 0 and −0.01 eV at −1. In that cell they and the perfect crystal were last relaxed with four k-points in place of one, which by itself changed their energies by up to 0.09 eV. DD-RSH-CAM wasn't run in that cell, and its energies at those charges are given the same changes. Any other charge takes the change of the nearest one that was repeated.", "As the Fermi level rises through the gap, the defect's charge goes from +1 to −1. (+1/−1) lies 1.01 eV above the valence-band top and 0.88 eV below the conduction-band bottom. It takes more than one electron at once (negative U), and there the charge 0 lies 0.29 eV higher.", "Counting from the valence-band top, the study from r²SCAN's energies, in HSE06's gap of 1.7 eV, has (+1/−1) at 0.97 eV. That puts (+1/−1) 0.70 eV below HSE06's conduction-band bottom.", "At a charge of −1, it has 1 Al at 2.27 Å and 3 Ga at 2.54 Å. At a charge of +1, it has 1 Al at 2.20 Å and 1 As at 2.25 Å, and one As atom has moved 0.9 Å away from it.", "The defect's own relaxation in DD-RSH-CAM gained 0.01 eV at +1, 0.01 eV at 0 and 0.00 eV at −1.", "The following capture's numbers are only for information, and aren't settled, since one of its two states isn't counted as stable. At a charge of 0 the defect can capture an electron from the conduction-band bottom, which frees 1.17 eV. The atoms then rearrange, by 17.1 amu^½ Å in mass-weighted distance, and give 1.18 eV to phonons, which is more than that, so it gives off no light. An atom moves by 1.5 Å or more, even to the nearest copy of the final structure. Any error in DD-RSH-CAM's gap passes into these energies. So this capture's relaxation probably includes a step from one well to another, which one pair of parabolas doesn't describe, and no phonon energy, Huang–Rhys factor, barrier or width is given. This capture is at the level (0/−1), 0.72 eV above the valence-band top and 1.17 eV below the conduction-band bottom. That isn't among the levels above, since the state at a charge of 0 misses being stable by 0.29 eV where it comes nearest. In that state, with one unpaired electron and 45% of the atoms' spin on one As, it has 1 Al at 2.13 Å and 1 As at 2.57 Å, and one As atom has moved 1.3 Å away from it."]}, "run_times": ["HSE06 single point, with a search for lower states, in our DFT code, 2 runs (48 to 49 atoms): 99 to 221 s each on 8 vCPUs (AMD EPYC).", "HSE06 relaxation, with a search for lower states, in our DFT code, 6 runs (48 to 49 atoms): 96 to 813 s each on 8 vCPUs (AMD EPYC, Intel Xeon).", "HSE06 band edges of the host in our DFT code, 2 runs (8 atoms): 16 to 22 s each on 16 vCPUs (AMD EPYC, Intel Xeon).", "HSE06 relaxation of the host's own cell in our DFT code (8 atoms): 14 s on 8 vCPUs (AMD EPYC).", "DD-RSH-CAM single point, with a search for lower states, in our DFT code, 2 runs (48 to 49 atoms): 239 to 241 s each on 8 vCPUs (AMD EPYC, Intel Xeon).", "DD-RSH-CAM relaxation, with a search for lower states, in our DFT code, 6 runs (48 to 49 atoms): 134 to 1,174 s each on 8 vCPUs (AMD EPYC, Intel Xeon).", "DD-RSH-CAM band edges of the host in our DFT code, 2 runs (8 atoms): 21 to 25 s each on 16 vCPUs (AMD EPYC, Intel Xeon).", "DD-RSH-CAM relaxation of the host's own cell in our DFT code (8 atoms): 29 s on 8 vCPUs (Intel Xeon).", "HSE06 single point of a reference in our DFT code (2 atoms): 5 s on 8 vCPUs (AMD EPYC).", "r²SCAN single point, with a search for lower states, in our DFT code, 3 runs (48 to 49 atoms): 27 to 101 s each on 8 vCPUs (AMD EPYC, Intel Xeon).", "r²SCAN single point of a reference in our DFT code (2 atoms): 3 s on 8 vCPUs (AMD EPYC).", "G₀W₀ of the host in our DFT code (8 atoms): 9 s on 16 vCPUs (AMD EPYC).", "G₀W₀ of a doped supercell in our DFT code, 2 runs (49 atoms): 41 to 44 s each on 16 vCPUs (AMD EPYC)."]}